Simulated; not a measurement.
{"formula": "EuPdP", "space_group": "P6_3/mmc", "property": "Bader charges", "method": {"name": "r²SCAN, with Bader's analysis of the density", "program": "our DFT code", "known_error": "In our tests on over 100 crystals, our DFT code's and VASP's mean charges of an element differed by 0.01 e in the median, and by about 0.3 e at most, in perchlorates, where our DFT code's match a calculation with all the electrons."}, "notes": ["A Bader charge is not an oxidation state: in a salt it's usually smaller, and in an alloy it also counts how the atoms share the space.", "Our own script averages the atoms' charges, and gives any maximum of the density on a bond between two like atoms of a non-metal or metalloid to those atoms.", "Electrons between the atoms, as in an electride, count as an atom's unless the density has a maximum there.", "The remaining notes are on the crystal's structure and ground state.", "r²SCAN puts Eu's filled 4f levels too high, which narrows the gap of a compound of divalent Eu or closes it, and its volume can be 5% too small. It also binds trivalent Eu too weakly, by about 0.6 eV for each Eu atom beyond its usual error, in our test against measurement.", "r²SCAN can choose the wrong magnetic order in a metal."], "caution": "The crystal's structure or ground state is in some doubt; see the notes after the results.", "values": {"mean_charges_e": {"Eu": 1.48, "Pd": -0.56, "P": -0.92}, "mean_basin_volumes_Å3": {"Eu": 18.8, "Pd": 21.0, "P": 22.2}}, "structure": {"cell": {"a": 4.145, "c": 8.327}, "sites": [["Eu", "2a", 0, 0, 0], ["Pd", "2c", "1/3", "2/3", 0.25], ["P", "2d", "1/3", "2/3", 0.75]], "relaxed_in": "r²SCAN", "starting_structure": "a calculated one from the Materials Project"}, "ground_state": {"method": "r²SCAN", "program": "our DFT code", "energy_above_hull_meV_per_atom": 0, "magnetic_order": "ferromagnetic", "kind_of_order_is_decided_in_this_method": false}, "notes_on_the_results": {"notes": ["The remaining notes are on the crystal's structure and ground state.", "Learned potentials relaxed some other structures of this formula and put them higher, and DFT didn't calculate them, so one may still be lower.", "The magnetic order is undecided, since the lowest states are too close to rank with confidence."]}, "run_times": {"this_property": ["Our DFT code, r²SCAN single point with Bader charges (6 atoms, 864 k-points, spin-polarised): 57 s on 4 vCPUs (AMD EPYC)."]}}